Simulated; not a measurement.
{"formula": "Li5FeO4", "space_group": "Pbca", "property": "effective masses", "method": {"name": "r²SCAN+U without spin–orbit coupling or phonons, as the bare bands' conductivity masses, averaged over each edge's carriers at 300 K", "program": "The DFT code and BoltzTraP2 26.3.1"}, "notes": ["A carrier's mass is the harmonic mean over directions.", "The distance to the next band is the least at one k-point, among the states within 0.1 eV of the edge.", "The moments are held in their order, which a real crystal may have lost at 300 K. Another order, even of nearly the same energy, can halve or double a heavy mass.", "Values are capped at 50 mₑ. A heavier mass is only rough, and the interpolation's noise can make it far too light.", "These masses can depend strongly on the U, and with the same U two codes differed by a quarter in one of our tests. Real carriers in such a crystal may hop as small polarons, which are left out.", "Coordinates of k are in the reciprocal axes of the conventional cell.", "The remaining notes are on the crystal's structure and ground state.", "In our tests on oxides, the gap in r²SCAN with a U missed measured ones by 0.5 eV on average, and was about as often too wide as too narrow.", "r²SCAN+U can choose the wrong magnetic order, or give one to a crystal that really has none."], "caution": "Some of these results are doubtful; see the notes after them.", "values": {"electron_mass_mₑ": "over 50", "electron_masses_by_direction_mₑ": {"along b": "over 50", "along a": "over 50", "along c": "over 50"}, "electron_density_of_states_mass_mₑ": 40, "effective_density_of_conduction_states_at_300_K_per_cm3": 6.3e+21, "conduction_bottom_at": "zone-boundary point k = (0.5, 0, 0)", "distance_to_the_next_conduction_band_of_its_spin_eV": 0.0, "hole_mass_mₑ": 6.8, "hole_masses_by_direction_mₑ": {"along b": 3.8, "along a": 6.0, "along c": "over 50"}, "hole_density_of_states_mass_mₑ": 6.2, "effective_density_of_valence_states_at_300_K_per_cm3": 3.8e+20, "valence_top_at": "Γ", "distance_to_the_next_valence_band_of_its_spin_eV": 0.0}, "structure": {"cell": {"a": 9.114, "b": 9.153, "c": 9.146}, "sites": [["Li", "8c", 0.1034, 0.1559, 0.1176], ["Li", "8c", 0.1079, 0.647, 0.872], ["Li", "8c", 0.1239, 0.1205, 0.8537], ["Li", "8c", 0.1424, 0.6075, 0.6104], ["Li", "8c", 0.1621, 0.1187, 0.3899], ["Fe", "8c", 0.1184, 0.6151, 0.146], ["O", "8c", 0.0009, 0.743, 0.0318], ["O", "8c", 0.0178, 0.0034, 0.2484], ["O", "8c", 0.242, 0.7463, 0.2477], ["O", "8c", 0.2466, 0.5335, 0.0047]], "relaxed_in": "r²SCAN+U (U = 2.5 eV on Fe)", "starting_structure": "a measured one from the Crystallography Open Database"}, "ground_state": {"method": "r²SCAN+U", "program": "dft", "energy_above_hull_meV_per_atom": 0, "magnetic_order": "antiferromagnetic"}, "notes_on_the_results": {"notes": ["The conduction band comes within 0.02 eV of its bottom at Γ too.", "Electrons, whose edge lies at the zone-boundary point k = (0.5, 0, 0): 160 mₑ along b, 220 along a and 600 along c, with a harmonic mean of 240. Their band comes within 0.02 eV of that edge at Γ, where the gap counts as direct. Their density-of-states mass, with all bands and valleys, is 39.8 mₑ. Two bands of one spin meet at the edge, to within 5 meV.", "Holes, whose edge lies at Γ: 3.80 mₑ along b, 6.00 along a and 120 along c, with a harmonic mean of 6.84. Their density-of-states mass, with all bands and valleys, is 6.16 mₑ. At the edge's own wavevector, the next band of its spin lies 0.10 eV lower. Among the states within 0.1 eV of the edge, that vertical distance falls to zero.", "A check of the slopes at some points suggests that the interpolation makes the electrons about 13% too heavy."], "on_the_method": {"known_error": "We have no test on magnets or on bands as narrow as its electrons' and holes', whose masses depend strongly on the functional and the U, and whose real carriers often hop as small polarons."}}, "run_times": {"this_property": ["r²SCAN+U single point with band energies, 8 runs (80 atoms, 54 k-points, spin-polarised): from 58 s (bands at 2 k-points) to 7.3 min (bands at 160 k-points) on 16 vCPUs (AMD EPYC), summing to 36 min.", "BoltzTraP2, band interpolation and Boltzmann transport (80 atoms, 56 bands, 174 irreducible k-points): 7 s on 4 vCPUs (Intel Xeon).", "Together these used 9.6 vCPU-hours."]}}